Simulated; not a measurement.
{"formula": "Fe0.233Ta0.767B", "space_group": "Cmcm", "property": "random alloy", "of": {"alloy": "Fe1-xTaxB", "x": 0.767}, "method": {"name": "r²SCAN on a special quasirandom cell of 60 atoms, at 0 K and without the entropy of mixing", "program": "The DFT code, and icet 4.0 for the arrangement", "known_error": "We have no test on such alloys, and in our tests on eight alloys of two metals, the mixing energy missed the measured or fitted one by 17 meV per atom on average, and by 48 in Cu–Au."}, "notes": ["The cell's spins were started in the ferromagnetic order that was found for FeB. No other start was tried, so a lower state may exist, and a real alloy's spins may be disordered. The mixing energy is taken from each end member's own lowest state, which for TaB has no moments.", "In our tests on metals, r²SCAN made strong magnets' moments 14% too large on average, and gave moments to many that have no magnetic order, which can also shift a mixing energy.", "The formation energy is relative to bcc Ta, ferromagnetic bcc Fe and α-rhombohedral B.", "r²SCAN puts the magnetic metals Cr, Fe and Co too low in energy beside many of their compounds, so one that has been made can seem unstable, most of all where that element is among its competing phases. In our tests, the formation energies of CoSb, Co₂P, Zr₂Co, HfCo₂, FeGe, FeSi and Cr₃Si lay about 0.1 to 0.2 eV per atom above measured ones, but those of Pt's alloys with Cr or Fe (CrPt₃, FePt, FePt₃ and Fe₃Pt) lay about as far below."], "values": {"mixing_energy_meV_per_atom": 99.6, "interaction_parameter_eV_per_shared_site": 1.114, "formation_energy_eV_per_atom": -0.64, "net_spin_moment_μB_per_atom": 0.3, "mean_sizes_of_spin_moments_in_atomic_spheres_μB": {"Fe": 2.57}, "density_g_per_cm3": 12.58, "volume_Å3_per_atom": 10.73, "volume_above_vegards_law_percent": 2.9}, "structure": {"cell": {"a": 3.244, "b": 8.554, "c": 3.093}, "sites": [[{"Fe": 0.233, "Ta": 0.767}, "4c", 0, 0.1449, 0.25], ["B", "4c", 0, 0.4411, 0.25]], "relaxed_in": "r²SCAN", "starting_structure": "one between the relaxed FeB and TaB, both begun in the structure of FeB, which is a calculated one from the Materials Project"}, "ground_state": {"method": "r²SCAN", "program": "dft", "energy_above_hull_meV_per_atom": 109}, "notes_on_the_results": {"notes": ["Among measured and predicted phases the hull is of Ta5B6 (Cmmm), TaB (Cmcm) and Fe2B (I4/mcm), and lies 9 meV per atom below the end members in this structure, from which the mixing energy is taken.", "The mixing energy takes the end members on the cell's own k-points, and would be 99.7 meV per atom with them on their usual meshes. In our tests on small cells of metals, the k-points left errors of up to 4 meV per atom in the mixing energy.", "The structure is the supercell's average, in FeB's symmetry, and the atoms lie up to 0.09 Å from its sites. A learned potential took the relaxation's first steps, and DFT finished it."]}, "run_times": {"this_property": ["r²SCAN single point, 12 runs: from 6 s (4 atoms, 270 k-points, spin-polarised) to 12 s (8 atoms, 720 k-points, spin-polarised, light settings) on 4 vCPUs (AMD EPYC), summing to 1.8 min.", "r²SCAN single point, 8 runs (spin-polarised): from 4 s (8 atoms, 720 k-points, light settings) to 7 s (8 atoms, 1,352 k-points) on 16 vCPUs (AMD EPYC), summing to 45 s.", "r²SCAN relaxation, 6 runs (spin-polarised): from 7 s (4 atoms, 1,200 k-points, 7 steps) to 17 s (16 atoms, 330 k-points, 9 steps) on 16 vCPUs (AMD EPYC), summing to 63 s.", "r²SCAN relaxation, 2 runs (4 atoms, 1,200 k-points): 6 s (2 steps) and 24 s (8 steps) on 4 vCPUs (AMD EPYC).", "r²SCAN single point with band energies (4 atoms, 6,912 k-points, bands at 1,002 k-points, spin-polarised): 8 s on 16 vCPUs (AMD EPYC).", "The learned potential PET-MAD, first guess at the structure, which DFT may not use (4 atoms): 9 s on 4 vCPUs (AMD EPYC).", "r²SCAN single point, 6 runs (4 atoms): from 4 s (200 k-points, spin-polarised) to 17 s (2,250 k-points) on 4 vCPUs (AMD EPYC), summing to 40 s.", "r²SCAN single point, 2 runs (spin-polarised): 10 s (4 atoms, 2,250 k-points) and 3.2 min (60 atoms, 150 k-points) on 16 vCPUs (AMD EPYC).", "r²SCAN relaxation, 3 runs (4 atoms): from 5 s (270 k-points, 6 steps) to 6 s (864 k-points, 4 steps) on 4 vCPUs (AMD EPYC), summing to 16 s.", "r²SCAN relaxation, 2 runs: 8 s (4 atoms, 4,480 k-points, 6 steps) and 3.6 min (60 atoms, 80 k-points, spin-polarised, 5 steps) on 16 vCPUs (AMD EPYC).", "r²SCAN single point with band energies (4 atoms, 972 k-points, bands at 704 k-points): 6 s on 4 vCPUs (AMD EPYC).", "The learned potential PET-OMat, relaxations of the shaken end members, with the choice of their supercell (60 atoms): 17 s on 4 vCPUs (AMD EPYC).", "icet and the learned potential PET-OMat, search for a special quasirandom structure, and its relaxation to start DFT from (60 atoms): 22 s on 4 vCPUs (AMD EPYC).", "Together these used 2.7 vCPU-hours.", "Its runs, timed or not, include those on its pure end members."]}}